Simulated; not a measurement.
{"formula": "NiSb", "space_group": "P6_3/mmc", "property": "Mössbauer parameters", "of": {"nucleus": "121Sb"}, "method": {"name": "r²SCAN", "program": "dft", "known_error": "In our tests its isomer shifts missed 16 measured ones by 0.5 mm/s on average, and its quadrupole couplings missed 83 measured ones of various elements, three of them Sb's, by 10% in the median."}, "notes": ["The parameters are for atoms at rest. The coupling is eQVzz, for a tabulated quadrupole moment Q of −543 mb (Stone, IAEA, INDC(NDS)-0833, 2021).", "The isomer shift is against InSb, from the density at the nucleus by a straight line that is fitted to measured shifts. In our tests that line put InSb itself at +0.47 mm/s, and not at zero. How well it ranks similar crystals hasn't been tested.", "Spin–orbit coupling is left out, which can move the gradients at and beside Sb. In our tests it moved some heavy elements' by next to nothing, and Bi's in Bi₂Se₃ by over half."], "structure": {"cell": {"a": 3.931, "c": 5.12}, "sites": [["Ni", "2a", 0, 0, 0], ["Sb", "2c", "1/3", "2/3", 0.25]], "relaxed_in": "r²SCAN", "starting_structure": "a measured one from the Crystallography Open Database"}, "values": {"sites": {"Sb": {"isomer_shift_mm_per_s": 0.54, "quadrupole_coupling_mm_per_s": -3.88, "Vzz_1e21_V_per_m2": 8.86, "asymmetry": 0, "Vzz_axis": "along c"}}}, "ground_state": {"method": "r²SCAN", "program": "dft", "energy_above_hull_meV_per_atom": 0, "magnetic_order": "none"}, "notes_on_the_results": {"notes": ["By Löwdin's projections, Sb's valence shell holds 1.71 s and 3.49 p electrons, of which the p orbital along the axis of Vzz holds 1.11 electrons, and the two across it 1.19 each on average. These counts move charge from anions to cations, so they compare only between sites with like neighbours, and to about 0.03 electron. So small an imbalance says little about the gradient. In a few test crystals an s electron was worth about −19 mm/s of shift, and a p electron +1."]}, "run_times": {"this_property": ["r²SCAN single point with electric field gradients (4 atoms, 17,248 k-points): 17 s on 16 vCPUs (Intel Xeon).", "r²SCAN single point with electric field gradients (4 atoms, 7,056 k-points): 11 s on 4 vCPUs (AMD EPYC).", "r²SCAN single point (4 atoms, 3,757 k-points): 9 s on 4 vCPUs (AMD EPYC).", "Together these used 5.9 vCPU-minutes."]}}